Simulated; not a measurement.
{"formula": "ZnNi3(P2O7)2", "space_group": "P2_1/c", "property": "Bader charges", "method": {"name": "r²SCAN+U (U = 2.4 eV on Ni), with Bader's analysis of the density", "program": "our DFT code", "known_error": "In our tests on over 100 crystals, our DFT code's and VASP's mean charges of an element differed by 0.01 e in the median, and by about 0.3 e at most, in perchlorates, where our DFT code's match a calculation with all the electrons."}, "notes": ["Sites are numbered by element in the order of the structure's list, and are given only where an element's atoms differ by 0.05 e or more.", "A Bader charge is not an oxidation state: in a salt it's usually smaller, and in an alloy it also counts how the atoms share the space.", "Our own script averages the atoms' charges, and gives any maximum of the density on a bond between two like atoms of a non-metal or metalloid to those atoms.", "The remaining notes are on the crystal's structure and ground state.", "In our tests on oxides of divalent Mn or Ni, the gap in r²SCAN with a U was mostly too narrow, by up to 1.8 eV.", "r²SCAN+U can choose the wrong magnetic order, or give one to a crystal that really has none."], "values": {"mean_charges_e": {"Zn": 1.48, "Ni": 1.43, "P": 3.88, "O": -1.52}, "charges_of_unlike_sites_e": {"O1": -1.51, "O2": -1.52, "O3": -1.63, "O4": -1.51, "O5": -1.49, "O6": -1.5, "O7": -1.5}, "mean_basin_volumes_Å3": {"Zn": 10.4, "Ni": 8.9, "P": 2.8, "O": 12.9}}, "structure": {"cell": {"a": 7.207, "b": 7.27, "c": 9.58, "beta": 113.9}, "sites": [["Zn", "2a", 0, 0, 0], ["Ni", "2b", 0.5, 0, 0], ["Ni", "4e", 0.32, 0.1281, 0.4789], ["P", "4e", 0.0869, 0.0962, 0.6961], ["P", "4e", 0.3629, 0.7031, 0.1844], ["O", "4e", 0.1229, 0.2422, 0.5955], ["O", "4e", 0.1271, 0.5553, 0.8264], ["O", "4e", 0.1584, 0.5956, 0.153], ["O", "4e", 0.2244, 0.1277, 0.8666], ["O", "4e", 0.2983, 0.6161, 0.5973], ["O", "4e", 0.4764, 0.5831, 0.1152], ["O", "4e", 0.4689, 0.7131, 0.3575]], "relaxed_in": "r²SCAN+U (U = 2.4 eV on Ni)", "starting_structure": "a calculated one from the Materials Project"}, "ground_state": {"method": "r²SCAN+U", "program": "our DFT code", "energy_above_hull_meV_per_atom": 44, "magnetic_order": "antiferromagnetic"}, "run_times": {"this_property": ["Our DFT code, r²SCAN+U single point with Bader charges (44 atoms, 90 k-points, spin-polarised): 2.5 min on 16 vCPUs (AMD EPYC)."]}}